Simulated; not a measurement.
{"material": "amorphous SiO₂/largely crystalline HfO₂ with an oxide layer of 50% Sm and 50% V", "family": "dipole layers between amorphous silica and largely crystalline hafnia", "design": {"dopant": "Sm", "codopant": "V", "share": 50}, "added_cations_1e14_per_cm2": {"Sm": 3.63, "V": 3.63}, "method": "Learned potentials made this structure. NEP89 quenched the two films, and PET-MAD relaxed them, and then, with every mass set to 25 u, melted the middle of the stack at 5000 K, held it at 3200 K for 4.5 ps, cooled it to 1400 K in 9 ps and then to 100 K, and relaxed it. r²SCAN in our DFT code at 500 eV (PAW, Γ point, dipole correction) then relaxed it for up to 12 steps, towards 0.12 eV/Å. Atoms tagged 0 stayed where the potentials put them, and those tagged 2 moved as one body. The undoped stacks' and crystalline oxides' values were calculated beforehand in our DFT code, with the same PAW files. A threshold shift is the vacuum step of a blank, which is the same stack with a layer of HfO₂, less this stack's. The learned potential is poor for open 4f shells, so it melted Y in place of Sm, and only the DFT relaxation tells the two apart. There Sm is trivalent, with its 4f electrons held in the core, so their levels are left out of the gap.", "check_against_measurements": "This method missed its check: for six elements, differences between mean shifts were 0.32 V off, where 0.25 was allowed and predicting no change gives 0.44. That supports a large change's direction, and not its size. The other quantities are unchecked. No measured shift was compared for Sm. No measured shift was compared for V.", "limits": "There is no silicon channel, gate metal or fixed charge, and the layer was put at the interface by hand. The potentials have no explicit long-range electrostatics. PET-MAD's energies favour large dipoles more than r²SCAN's do, so it probably exaggerates differences between layers. The slab's free faces can set its gap. The melt's height is fixed by an assumed volume for each oxide, which the added thickness mostly repeats.", "note": "This is one small glass. Its step scatters from glass to glass by 0.6 to 1.2 V, depending on the layer, so only the mean of many is a prediction. A state's shares are as our DFT code divides it among the atoms, and another division would give other shares.", "caution": "Some of these results are doubtful; see the notes after them.", "zero_of_the_shifts": "The blank only adds HfO₂ to HfO₂, which should shift nothing, yet its vacuum step lies 0.26 ± 0.05 V from that of the stack with no layer, for an unknown cause. So the zero of these shifts is unsure by about that much, and those from the blank were mostly more negative than the measured ones. This layer's mean shift is negative from the blank and positive from the stack with no layer, so the calculation doesn't show which way it moves a threshold.", "threshold_shift_of_all_cells_V": {"mean": -0.241, "standard_error": 0.066, "cells": 127, "mean_from_the_stack_with_no_layer": 0.026}, "r2SCAN": {"vacuum_step_hafnia_less_silica_eV": -0.561, "slab_gap_eV": 1.783, "highest_filled_state_shares": {"O": 0.94, "Si": 0.0, "Hf": 0.02, "V": 0.01, "Sm": 0.02}, "lowest_empty_state_shares": {"O": 0.27, "Si": 0.01, "Hf": 0.01, "V": 0.71, "Sm": 0.0}, "threshold_shift_V": -0.541, "largest_force_left_eV_per_angstrom": 0.064, "dopants": {"Sm": {"effective_coordination_number": 5.72, "oxygen_bond_angstrom": 2.338, "share_of_its_oxygens_on_Si": 0.25, "share_of_its_oxygens_on_Hf": 0.65}, "V": {"effective_coordination_number": 3.82, "oxygen_bond_angstrom": 1.713, "share_of_its_oxygens_on_Si": 0.38, "share_of_its_oxygens_on_Hf": 0.31}}, "Si_O_Si_bridges": 43, "oxygens_on_one_Si": 10, "O_O_bonds": 0}, "structure_from_the_learned_potentials": {"cell_angstrom": [10.5, 10.5, 30.0], "elements": "O Si O Si O O Si Si O Si O Si O O O O Si O O O O Si Si O O O Si O O O O O Si O O O O Si O O O O Si O O Si Si Si O O O Si O O Si O O O O O O Si Si O O O O O Si Si Si Si O O O O O Hf O Hf O Hf O O O O Hf O O O Hf O O O Hf Hf O O O O O Hf O O O Hf O O O O O Hf Hf Hf Hf Hf Hf O O Hf O O O O Hf Hf O Hf O O Hf O Hf O O O O Hf Hf Hf O O O O V O V O O Sm Sm O V O O O O O V Sm O Sm O O O O O O", "tags": "110001111000001110101000011001101010100010010100000011001001111111111100121211121111221212211211111221221222122112122122212212122222111122121211111111111111111111111111", "positions_angstrom": [[0.394, 0.029, 12.032], [7.498, 1.543, 12.824], [5.775, 4.204, 5.71], [0.482, 7.724, 6.353], [7.397, 4.171, 7.72], [2.908, 3.54, 10.055], [5.907, 0.947, 10.321], [1.655, 9.644, 12.513], [7.694, 5.273, 14.556], [7.151, 4.893, 6.273], [1.87, 5.605, 8.589], [2.647, 4.184, 8.599], [4.549, 8.046, 6.611], [10.038, 4.964, 7.585], [6.567, 2.342, 9.723], [5.415, 4.682, 13.131], [5.672, 7.128, 10.041], [0.224, 9.252, 5.809], [7.241, 7.75, 10.065], [6.677, 8.81, 7.724], [6.219, 1.146, 11.917], [1.114, 0.074, 6.262], [10.056, 5.0, 5.954], [2.691, 8.866, 8.514], [0.391, 0.531, 7.63], [10.31, 4.652, 12.408], [2.554, 3.198, 11.575], [0.072, 7.45, 7.929], [1.223, 1.496, 5.48], [10.084, 5.958, 10.058], [1.067, 8.435, 13.399], [8.544, 4.627, 5.449], [3.523, 9.433, 9.891], [0.797, 4.043, 5.473], [1.042, 2.552, 11.622], [3.434, 2.932, 5.765], [6.944, 10.313, 9.878], [5.918, 7.465, 7.242], [4.088, 4.281, 7.864], [10.306, 6.548, 5.471], [2.606, 10.481, 13.514], [8.363, 1.619, 7.815], [0.286, 5.98, 8.609], [8.941, 1.67, 12.143], [2.669, 10.062, 6.315], [0.028, 7.357, 14.069], [9.507, 0.617, 8.437], [7.537, 9.067, 9.07], [5.611, 6.534, 8.535], [2.092, 7.518, 6.301], [8.942, 9.605, 8.542], [4.738, 3.371, 6.667], [7.302, 3.009, 13.529], [9.974, 1.254, 9.858], [7.131, 2.637, 8.204], [1.788, 3.089, 7.727], [7.716, 5.13, 11.865], [5.706, 2.26, 7.438], [6.842, 6.506, 6.305], [2.668, 7.362, 16.208], [4.368, 0.408, 9.945], [7.009, 4.627, 13.256], [3.333, 1.386, 13.796], [4.989, 6.078, 11.078], [2.873, 4.639, 12.375], [4.736, 8.426, 10.154], [4.787, 0.96, 14.457], [2.474, 9.326, 11.126], [10.368, 1.409, 11.41], [4.263, 5.631, 12.499], [1.808, 2.898, 6.089], [3.081, 8.616, 6.949], [2.039, 0.254, 20.822], [2.074, 9.05, 24.547], [8.862, 2.694, 20.546], [5.574, 9.048, 24.543], [5.586, 0.191, 20.876], [0.486, 6.778, 20.423], [9.108, 5.392, 20.892], [3.825, 2.651, 24.109], [3.756, 6.124, 19.095], [3.882, 1.266, 20.159], [0.069, 2.831, 18.721], [0.289, 5.554, 18.911], [3.827, 4.12, 22.718], [7.327, 4.119, 22.727], [3.862, 4.43, 20.186], [2.083, 6.607, 24.491], [5.44, 6.946, 15.98], [0.324, 4.123, 22.73], [7.324, 2.646, 24.113], [2.137, 5.401, 20.976], [3.578, 5.003, 15.24], [9.074, 6.606, 24.498], [4.05, 7.441, 20.44], [0.065, 1.573, 20.382], [5.359, 1.202, 18.587], [0.168, 0.201, 18.847], [7.573, 5.754, 18.775], [2.078, 3.799, 24.539], [7.329, 1.394, 22.527], [7.389, 6.735, 20.428], [3.833, 6.648, 22.533], [0.317, 1.397, 22.532], [2.761, 0.779, 18.364], [5.577, 5.238, 23.015], [0.322, 9.369, 22.733], [7.328, 6.647, 22.536], [9.122, 7.896, 20.51], [3.823, 9.368, 22.726], [9.073, 3.798, 24.547], [9.153, 4.322, 19.076], [1.529, 4.12, 14.681], [3.826, 7.9, 24.12], [1.927, 9.58, 19.113], [0.324, 7.902, 24.126], [9.075, 5.238, 23.023], [7.621, 0.282, 19.048], [5.576, 1.354, 24.479], [7.325, 7.899, 24.123], [3.824, 1.394, 22.527], [9.244, 0.094, 20.924], [7.327, 9.366, 22.728], [5.576, 6.604, 24.492], [9.142, 9.383, 19.179], [0.323, 2.65, 24.117], [4.273, 3.594, 18.211], [5.576, 10.482, 23.01], [0.327, 6.649, 22.541], [9.073, 9.05, 24.551], [2.073, 10.486, 23.016], [5.572, 3.796, 24.54], [5.972, 9.658, 18.642], [6.324, 4.339, 16.723], [5.963, 9.866, 16.449], [5.226, 2.83, 20.645], [2.073, 1.358, 24.484], [9.073, 10.486, 23.016], [6.999, 1.747, 20.385], [2.078, 5.239, 23.017], [0.426, 8.179, 18.579], [9.071, 1.356, 24.49], [2.538, 2.846, 20.047], [3.958, 9.108, 19.097], [3.906, 6.622, 15.302], [5.505, 5.614, 20.933], [9.396, 5.728, 11.701], [7.485, 0.501, 14.118], [1.483, 4.437, 16.594], [0.684, 6.469, 16.889], [8.525, 3.441, 15.574], [7.659, 8.429, 18.073], [5.859, 3.078, 17.674], [9.522, 7.097, 12.764], [7.21, 3.142, 18.75], [5.992, 8.152, 20.15], [9.131, 4.916, 16.984], [3.513, 2.131, 12.338], [6.199, 0.59, 15.359], [2.039, 2.754, 17.802], [3.936, 6.894, 13.44], [7.516, 6.521, 16.632], [9.736, 7.637, 15.458], [6.671, 1.946, 16.282], [0.882, 6.033, 14.464], [2.627, 2.355, 14.846], [10.392, 3.073, 14.78], [2.081, 8.076, 20.573]]}, "structure_after_r2SCAN": {"cell_angstrom": [10.5, 10.5, 30.0], "elements": "O Si O Si O O Si Si O Si O Si O O O O Si O O O O Si Si O O O Si O O O O O Si O O O O Si O O O O Si O O Si Si Si O O O Si O O Si O O O O O O Si Si O O O O O Si Si Si Si O O O O O Hf O Hf O Hf O O O O Hf O O O Hf O O O Hf Hf O O O O O Hf O O O Hf O O O O O Hf Hf Hf Hf Hf Hf O O Hf O O O O Hf Hf O Hf O O Hf O Hf O O O O Hf Hf Hf O O O O V O V O O Sm Sm O V O O O O O V Sm O Sm O O O O O O", "tags": "110001111000001110101000011001101010100010010100000011001001111111111100121211121111221212211211111221221222122112122122212212122222111122121211111111111111111111111111", "positions_angstrom": [[0.426, 0.207, 12.023], [7.483, 1.623, 12.774], [5.775, 4.204, 5.71], [0.482, 7.724, 6.353], [7.397, 4.171, 7.72], [2.952, 3.562, 10.046], [5.914, 0.963, 10.3], [1.672, 9.808, 12.496], [7.809, 5.383, 14.392], [7.151, 4.893, 6.273], [1.87, 5.605, 8.589], [2.647, 4.184, 8.599], [4.549, 8.046, 6.611], [10.038, 4.964, 7.585], [6.58, 2.36, 9.717], [5.422, 4.791, 13.114], [5.663, 7.146, 10.027], [0.224, 9.252, 5.809], [7.232, 7.759, 10.067], [6.677, 8.81, 7.724], [6.199, 1.181, 11.892], [1.114, 0.074, 6.262], [10.056, 5.0, 5.954], [2.691, 8.866, 8.514], [0.391, 0.531, 7.63], [10.277, 4.791, 12.382], [2.536, 3.262, 11.554], [0.072, 7.45, 7.929], [1.223, 1.496, 5.48], [10.054, 5.974, 10.027], [1.026, 8.584, 13.292], [8.544, 4.627, 5.449], [3.53, 9.474, 9.876], [0.797, 4.043, 5.473], [0.999, 2.709, 11.543], [3.434, 2.932, 5.765], [6.947, 10.321, 9.869], [5.918, 7.465, 7.242], [4.088, 4.281, 7.864], [10.306, 6.548, 5.471], [2.58, 10.61, 13.568], [8.363, 1.619, 7.815], [0.286, 5.98, 8.609], [8.909, 1.784, 12.064], [2.669, 10.062, 6.315], [-0.044, 7.523, 13.903], [9.507, 0.617, 8.437], [7.537, 9.067, 9.07], [5.611, 6.534, 8.535], [2.092, 7.518, 6.301], [8.942, 9.605, 8.542], [4.738, 3.371, 6.667], [7.271, 3.081, 13.468], [9.981, 1.304, 9.824], [7.131, 2.637, 8.204], [1.788, 3.089, 7.727], [7.677, 5.154, 11.751], [5.706, 2.26, 7.438], [6.842, 6.506, 6.305], [2.807, 7.652, 15.998], [4.387, 0.437, 9.887], [7.021, 4.692, 13.188], [3.331, 1.513, 13.84], [4.968, 6.059, 11.0], [2.859, 4.709, 12.352], [4.721, 8.44, 10.151], [4.799, 1.084, 14.451], [2.499, 9.467, 11.122], [10.349, 1.538, 11.369], [4.266, 5.694, 12.438], [1.808, 2.898, 6.089], [3.081, 8.616, 6.949], [2.34, 0.594, 20.689], [2.39, 9.414, 24.41], [9.18, 3.057, 20.437], [5.891, 9.411, 24.406], [5.907, 0.549, 20.718], [0.766, 7.114, 20.291], [9.405, 5.75, 20.76], [4.141, 3.014, 23.972], [4.097, 6.459, 18.955], [4.169, 1.594, 20.034], [0.357, 3.166, 18.593], [0.55, 5.868, 18.792], [4.144, 4.484, 22.582], [7.643, 4.482, 22.59], [4.163, 4.763, 20.055], [2.399, 6.97, 24.355], [5.544, 7.147, 15.695], [0.64, 4.486, 22.594], [7.64, 3.009, 23.977], [2.454, 5.757, 20.829], [3.63, 5.212, 15.103], [9.39, 6.97, 24.362], [4.336, 7.766, 20.332], [0.406, 1.932, 20.241], [5.612, 1.525, 18.417], [0.48, 0.547, 18.71], [7.813, 6.041, 18.675], [2.394, 4.162, 24.402], [7.645, 1.757, 22.391], [7.685, 7.079, 20.303], [4.149, 7.012, 22.396], [0.633, 1.76, 22.396], [3.085, 1.052, 18.232], [5.893, 5.601, 22.878], [0.638, 9.732, 22.597], [7.644, 7.01, 22.4], [9.417, 8.249, 20.386], [4.139, 9.732, 22.59], [9.389, 4.161, 24.41], [9.421, 4.645, 18.962], [1.572, 4.346, 14.497], [4.142, 8.263, 23.983], [2.222, 9.894, 18.989], [0.64, 8.265, 23.99], [9.391, 5.602, 22.886], [7.91, 0.634, 18.932], [5.892, 1.718, 24.342], [7.641, 8.262, 23.986], [4.14, 1.757, 22.391], [9.557, 0.468, 20.785], [7.643, 9.729, 22.592], [5.892, 6.968, 24.356], [9.44, 9.74, 19.074], [0.639, 3.014, 23.98], [4.526, 3.923, 18.093], [5.892, 10.846, 22.873], [0.643, 7.012, 22.405], [9.389, 9.413, 24.414], [2.389, 10.849, 22.879], [5.888, 4.16, 24.403], [6.266, 9.977, 18.608], [6.517, 4.493, 16.548], [6.098, 10.003, 16.402], [5.551, 3.173, 20.462], [2.389, 1.722, 24.347], [9.389, 10.849, 22.88], [7.341, 2.1, 20.277], [2.394, 5.602, 22.88], [0.692, 8.519, 18.458], [9.387, 1.719, 24.353], [2.834, 3.162, 19.925], [4.257, 9.439, 19.026], [3.99, 6.832, 15.108], [5.806, 5.955, 20.804], [9.33, 5.809, 11.643], [7.514, 0.57, 14.051], [1.51, 4.702, 16.37], [0.787, 6.793, 16.734], [8.68, 3.565, 15.549], [7.92, 8.758, 18.01], [6.082, 3.296, 17.607], [9.452, 7.249, 12.607], [7.542, 3.395, 18.561], [6.282, 8.498, 20.1], [9.328, 5.185, 16.86], [3.462, 2.2, 12.345], [6.255, 0.728, 15.305], [2.348, 3.041, 17.556], [3.933, 7.039, 13.247], [7.656, 6.806, 16.474], [9.657, 7.843, 15.275], [6.751, 2.093, 16.171], [0.849, 6.231, 14.286], [2.686, 2.542, 14.876], [10.523, 3.189, 14.546], [2.361, 8.406, 20.443]]}, "notes_on_the_results": {"known_limit": "Where our DFT code holds a lanthanide's 4f shell in the core, it uses pslibrary's PAW files with an added f projector. That projector was set by agreement with VASP, so a repeat in VASP isn't wholly independent. "}, "run_times": ["melt and quench of 2 cells with the learned potential PET-MAD, 64 runs (168 atoms): 2,203 to 5,305 s each on 4 vCPUs (AMD EPYC, Intel Xeon).", "r²SCAN relaxation in our DFT code, 128 runs (168 atoms): 153 to 782 s each on 16 vCPUs (AMD EPYC, Intel Xeon).", "HSE06 single point in our DFT code, 4 runs (168 atoms): 536 to 917 s each on 16 vCPUs (AMD EPYC)."]}